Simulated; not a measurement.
{"material": "amorphous Ga₅₀Zn₂₇In₂₃ oxide", "nominal_atomic_percent": {"Ga": 21.14, "In": 9.73, "O": 57.72, "Zn": 11.42}, "how_its_cells_were_made": "The learned potential PET-MAD-S 1.6 cooled 6 melts of about 101 atoms (starting temperature 3300 to 3600 K) at 72 to 80 K/ps, with its pressure corrected to DFT's, to 45% of their starting temperature, and then to 300 K in a few ps. VASP, in r²SCAN+rVV10 without spin, then relaxed each glass's atoms and volume at 0 K. Springs kept the hot anions from pairing. So fast a quench leaves more disorder than a real glass has, and the composition may really crystallise or unmix.", "cells": 6, "density": {"method": "The volume that VASP's r²SCAN+rVV10 gave after the learned potential's quench.", "known_error": "It was 4% from the measured density (root mean square) in 45 oxide glasses and dense films.", "g_per_cm3": 5.77}, "thermal_conductivity": {"method": "Calculated by the harmonic theory of Allen and Feldman, in r²SCAN+rVV10 without spin, by our plane-wave PAW DFT code. That relaxed each cell's atoms again at its volume, to 0.003 eV/Å, and found its force constants by perturbation theory, at 500 eV and Γ. They were interpolated to 4×4×4 wavevectors, with the long-ranged forces of the Born charges. A mode's diffusivity sums its couplings to the others by the heat flux, and we gave that sum's delta function a Gaussian's standard deviation of 0.96 to 1.1 meV, which is four spacings of the lower half of the modes. The modes have Bose–Einstein statistics, and the structure is frozen at every temperature. Anharmonicity, the long free paths of sound waves, any electrons' heat and a film's interfaces are left out.", "known_error": "It usually reads low, and it failed its check on films. For about 55 bulk oxide glasses at room temperature, it gave a median 0.8 of the measured value, and 0.65 to 1.1 for eight in ten. About a quarter of those were measured as diffusivities, which we multiplied by our own heat capacities. For 19 oxide and nitride films the median was 0.8 too, but that range was 0.5 to 1.6, and it predicted the changes between one laboratory's films no better than assuming none. In–Zn and In–Ga–Zn oxides read 0.45 to 0.75, and no oxide of Hf or Zr could be checked. Other temperatures are nearly unchecked, and the cold values can be much lower still, as Si₃N₄'s was at 100 K.", "numerical_tests": "In tests on three to fourteen oxide cells each, other k-points, a higher cutoff or HSE06 moved the value at 300 K by under 2%. Twice the atoms moved Al₂O₃'s by 2%, and SiO₂'s by −1 ± 8%. VASP's force constants, with our own sum, agreed within 3% in two cells.", "at_300_k_w_per_m_k": 0.803, "its_standard_error_over_the_cells": 0.01, "by_cell_at_300_k_w_per_m_k": {"1": 0.777, "2": 0.816, "3": 0.827, "4": 0.771, "5": 0.811, "6": 0.819}, "thermal_diffusivity_at_300_k_mm2_per_s": 0.309, "by_temperature_w_per_m_k": {"100 K": 0.461, "150 K": 0.601, "200 K": 0.695, "250 K": 0.759, "300 K": 0.803, "400 K": 0.858, "500 K": 0.888, "600 K": 0.905}}, "minimum_thermal_conductivity": {"method": "Cahill and Pohl's formula, for comparison, with the speeds of sound from Voigt's averages of VASP's r²SCAN+rVV10 elastic constants. For those a learned potential proposed how the ions follow a strain.", "known_error": "For about 75 oxides and nitrides, the value at 300 K was a median 1.0 times the measured one, and 0.7 to 1.6 for eight in ten. Such cells' Young's moduli average about a fifth under the measured ones, so the speeds are probably a tenth low.", "longitudinal_and_transverse_speeds_km_per_s": [5.07, 2.63], "at_300_k_w_per_m_k": 0.96, "at_high_temperature_w_per_m_k": 1.1}, "thermodynamics": {"method": "Our harmonic sums over the same r²SCAN+rVV10 modes of our DFT code, at constant volume.", "known_error": "They weren't checked against measurements. They leave out anharmonicity, expansion, the glass transition and the configurational entropy.", "heat_capacity_j_per_g_k": {"100 K": 0.201, "150 K": 0.291, "200 K": 0.361, "250 K": 0.413, "300 K": 0.451, "400 K": 0.499, "500 K": 0.526, "600 K": 0.543}, "vibrational_entropy_at_300_k_j_per_k_and_mole_of_atoms": 21.2, "zero_point_energy_mev_per_atom": 65.2}, "vibrations": {"method": "Our sums over the same harmonic r²SCAN+rVV10 modes and Allen–Feldman diffusivities of our DFT code, with the cells pooled. A participation ratio is 1 where all atoms share a mode's energy equally.", "known_error": "They weren't checked against measurements. In four cells of various glasses, VASP's wavenumbers agreed within about 5 cm⁻¹ (root mean square). So small a cell describes the lowest band poorly, and overstates a localised mode's participation ratio.", "columns": ["per cent of the modes", "their mean diffusivity in mm²/s", "per cent of the conductivity at 300 K", "their mean participation ratio at Γ", "per cent of the infrared intensity at Γ, by the Born charges of every cell"], "by_wavenumber_per_cm": {"0 to 50": [1.7, 0.855, 6.2, 0.19, 0.2], "50 to 100": [8.6, 0.472, 16.8, 0.3, 1.3], "100 to 150": [11.8, 0.409, 19.8, 0.35, 2.0], "150 to 200": [10.1, 0.372, 14.9, 0.4, 4.1], "200 to 250": [8.9, 0.317, 10.7, 0.41, 4.9], "250 to 300": [7.8, 0.249, 7.1, 0.38, 7.1], "300 to 350": [7.0, 0.209, 5.1, 0.35, 7.7], "350 to 400": [5.3, 0.185, 3.2, 0.25, 8.4], "400 to 450": [4.9, 0.203, 3.0, 0.22, 13.0], "450 to 500": [5.2, 0.214, 3.1, 0.21, 13.5], "500 to 550": [5.8, 0.207, 3.0, 0.22, 11.2], "550 to 600": [5.7, 0.204, 2.7, 0.21, 9.3], "600 to 650": [5.4, 0.186, 2.1, 0.19, 6.3], "650 to 700": [4.9, 0.158, 1.5, 0.16, 5.4], "700 to 750": [4.3, 0.109, 0.8, 0.1, 3.5], "750 to 800": [1.9, 0.043, 0.1, 0.05, 1.5], "800 to 850": [0.7, 0.023, 0.0, 0.03, 0.7]}}, "dielectric_response": {"method": "Perturbation theory in r²SCAN+rVV10 by our DFT code, on a shifted 2×2×2 mesh, with the ions' part from the harmonic modes at Γ. One soft mode can dominate that part in a cell, so these are medians over every cell.", "known_error": "These weren't themselves checked against measurements. In 356 oxide cells both constants were a median 2% above those of a method in VASP, whose static constant erred by about 25% against measured oxides. That one was 1.6 to 1.8 times too high for five of nine films with much La or Zr, and only 0.4 to 0.6 of the four highest measured constants, those of Nb₂O₅, SrTa₂O₆, LaLuO₃ and a bismuth borate.", "electronic_dielectric_constant": 3.95, "static_dielectric_constant": 14.5, "mean_born_charges_e": {"Ga": 2.91, "In": 3.24, "O": -2.04, "Zn": 2.14}}, "run_times": ["r²SCAN+rVV10 relaxation, perturbation theory with a field and Allen–Feldman sums in our DFT code, 6 runs (97 to 104 atoms): 623 to 774 s each on 16 vCPUs (AMD EPYC)."]}